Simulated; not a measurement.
{"formula": "C12H10F3N3O", "space_group": "P-1", "property": "band gap under pressure", "method": {"name": "r²SCAN+rVV10, from cells of slightly less and more volume with the shape and atoms relaxed, at 0 K", "program": "dft", "known_error": "In our tests of r²SCAN on nine mostly stiff crystals without moments, the gap's dE/d ln V was on average 1.0 eV from the measured one and its dE/dP 7 meV per GPa, though a soft crystal's error per GPa can be many times that."}, "notes": ["Its molecules, chains or layers are only weakly bound to one another, so the modulus, and any slope per GPa, is rough.", "The remaining notes are on the crystal's structure and ground state.", "In a crystal of molecules, the gap in r²SCAN+rVV10 was typically 35 to 45% narrower than by G₀W₀ in our tests."], "values": {"gap_slope_with_pressure_meV_per_GPa": -86.4, "gap_slope_with_log_volume_eV": 1.02, "least_direct_gap_slope_with_log_volume_eV": 1.17, "hydrostatic_bulk_modulus_GPa": 11.8}, "structure": {"cell": {"a": 6.674, "b": 8.368, "c": 11.253, "alpha": 110.96, "beta": 90.88, "gamma": 103.49}, "sites": [["C", "2i", 0.0106, 0.1964, 0.1338], ["C", "2i", 0.1999, 0.8998, 0.8649], ["C", "2i", 0.2254, 0.3529, 0.4591], ["C", "2i", 0.2358, 0.3261, 0.5737], ["C", "2i", 0.2457, 0.679, 0.1027], ["C", "2i", 0.248, 0.5224, 0.4583], ["C", "2i", 0.2633, 0.8309, 0.2283], ["C", "2i", 0.2709, 0.4736, 0.6863], ["C", "2i", 0.2835, 0.67, 0.5718], ["C", "2i", 0.2957, 0.4848, 0.8194], ["C", "2i", 0.2966, 0.6437, 0.6861], ["C", "2i", 0.3443, 0.7757, 0.8212], ["H", "2i", 0.0892, 0.6497, 0.0567], ["H", "2i", 0.2012, 0.2417, 0.3691], ["H", "2i", 0.2013, 0.9768, 0.8041], ["H", "2i", 0.2188, 0.1953, 0.5762], ["H", "2i", 0.2384, 0.5388, 0.3674], ["H", "2i", 0.2571, 0.995, 0.9619], ["H", "2i", 0.2639, 0.5639, 0.1222], ["H", "2i", 0.3028, 0.8011, 0.5695], ["H", "2i", 0.5025, 0.8598, 0.8374], ["H", "2i", 0.4696, 0.3029, 0.9622], ["O", "2i", 0.2882, 0.3664, 0.8608], ["N", "2i", 0.1768, 0.2734, 0.1305], ["N", "2i", 0.3299, 0.661, 0.8938], ["N", "2i", 0.3988, 0.7337, 0.0239], ["F", "2i", 0.1467, 0.7816, 0.3116], ["F", "2i", 0.2002, 0.9656, 0.2134], ["F", "2i", 0.4595, 0.8999, 0.286]], "relaxed_in": "r²SCAN+rVV10", "starting_structure": "a measured one from the Crystallography Open Database"}, "ground_state": {"method": "r²SCAN+rVV10", "program": "dft", "energy_above_hull_meV_per_atom": 321, "band_gap_eV": 3.93, "magnetic_order": "none"}, "notes_on_the_results": {"notes": ["With 2% less and more volume (steps of 0.02 in ln V), and the shape and atoms relaxed, the pressure changes by +0.26 and −0.21 GPa, which is a bulk modulus of 11.8 GPa. Each 1% of volume changes a by 0.38%, b by 0.32% and c by 0.29%, and the angles too.", "The r²SCAN+rVV10 gap changes by −21 meV when squeezed and by +19 meV when stretched, so dE/d ln V is 1.02 eV and dE/dP is −86.4 meV per GPa.", "The least direct gap changes by −24 meV when squeezed and by +22 meV when stretched, so its dE/d ln V is 1.17 eV and its dE/dP is −99.1 meV per GPa.", "The remaining notes are on the crystal's structure and ground state.", "Its volume ends 6% smaller than in the measured structure from which it began. The calculation leaves out thermal and zero-point expansion."]}, "run_times": {"this_property": ["r²SCAN+rVV10 relaxation in a fixed cell, 11 runs (58 atoms, 72 k-points): from 14 s (1 step) to 2.6 min (10 steps) on 16 vCPUs, summing to 14 min.", "r²SCAN+rVV10 single point with band energies, 3 runs (58 atoms, 18 k-points, bands at 80 k-points): 13 to 44 s each on 16 vCPUs, summing to 84 s.", "Together these used 4.2 vCPU-hours."]}}